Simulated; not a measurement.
{"formula": "BaV2F12", "space_group": "C2", "property": "one free layer's structure and bands, and the energy to peel it off the crystal", "method": {"name": "r²SCAN+rVV10, with HSE06 for the gap that is marked so", "program": "dft", "known_error": "In our tests its exfoliation energies lay within the wide scatter of measurements for three crystals and 35% under the one measurement for a fourth, the gaps of 11 monolayers were on average a fifth narrower than tunnelling spectra give on a substrate (which itself narrows them), and the ionisation energies of three dichalcogenides were within 0.15 eV of the usual values on a substrate, so that with the narrow gaps their affinities came out 0.4 to 0.6 eV too large, while wide-gap BN's ionisation energy was 1.5 eV too small. Those tests were all without HSE06."}, "notes": ["The layer's values leave out spin–orbit coupling.", "The shortest contact between the crystal's layers is F–F.", "The layer was relaxed with about 14 Å of vacuum between its images, keeping its symmetry, and wasn't tested for distortions or unstable vibrations. Its cell is converged to about 0.3% by its stress, with any steps made between relaxations in fixed cells.", "The space group and the ground state are the bulk crystal's, as are the sizes of the errors in the later notes, though their warnings about the method hold for the layer too.", "The remaining notes are on the crystal's structure and ground state.", "The gap of a halide in r²SCAN+rVV10 is typically 25 to 35% too narrow, by our tests."], "caution": "Some of these results are doubtful; see the notes after them.", "values": {"exfoliation_energy_meV_per_Å2": 10.3, "exfoliation_energy_meV_per_atom": 15, "layer_band_gap_eV": 3.5, "layer_gap_is_direct": true, "layer_valence_top_at": "Γ", "layer_conduction_bottom_at": "Γ", "layer_band_gap_hse06_eV": 5.0, "layer_ionisation_energy_eV": 10.4, "layer_electron_affinity_eV": 6.9, "layer_magnetic_order": "none", "layer_thickness_between_outermost_nuclei_Å": 7.74, "layer_strain_when_freed_percent": {"least": 0.1, "greatest": 0.3}, "layer_spacing_in_the_crystal_Å": 9.4, "shortest_contact_between_layers_Å": 2.81}, "structure": {"free_layer": {"layer_group_in_its_standard_setting": "c211", "cell": {"a": 4.811, "b": 5.249, "gamma": 117.28}, "columns": ["element", "x", "y", "height_Å"], "atoms": [["Ba", 0.0193, 0.0385, 0.0], ["V", 0.4328, 0.6483, -2.512], ["V", 0.2155, 0.6483, 2.512], ["F", 0.3396, 0.7908, -3.872], ["F", 0.4453, 0.3673, -3.343], ["F", 0.8431, 0.8655, -2.642], ["F", 0.0397, 0.4376, -1.995], ["F", 0.4415, 0.9377, -1.413], ["F", 0.5292, 0.5194, -0.899], ["F", 0.9903, 0.5194, 0.899], ["F", 0.4962, 0.9377, 1.413], ["F", 0.3979, 0.4376, 1.995], ["F", 0.0224, 0.8655, 2.642], ["F", 0.922, 0.3673, 3.343], ["F", 0.4512, 0.7908, 3.872]], "relaxed_in": "r²SCAN+rVV10"}, "bulk_crystal": {"cell": {"a": 4.798, "b": 9.317, "c": 9.569, "beta": 100.89}, "sites": [["Ba", "2a", 0, 0, 0], ["V", "4c", 0.0091, 0.3045, 0.7324], ["F", "4c", 0.0845, 0.4492, 0.1508], ["F", "4c", 0.1315, 0.1642, 0.6443], ["F", "4c", 0.1946, 0.9138, 0.281], ["F", "4c", 0.2116, 0.3752, 0.4126], ["F", "4c", 0.2343, 0.2402, 0.9044], ["F", "4c", 0.2412, 0.6986, 0.787]], "relaxed_in": "r²SCAN+rVV10", "starting_structure": "a guess, made by putting other elements into another crystal's structure, and relaxing or resizing it with learned potentials"}}, "ground_state": {"method": "r²SCAN+rVV10", "program": "dft", "energy_above_hull_meV_per_atom": 0, "magnetic_order": "none"}, "notes_on_the_results": {"notes": ["Where the edges lie is less sure than the gap, since other valleys may come close.", "In HSE06, by the DFT code, at the same positions and without spin–orbit coupling, the layer's gap is 5.00 eV, direct or nearly so. The crystal's gap in HSE06 is 4.98 eV.", "The remaining notes are on the crystal's structure and ground state.", "The crystal's relaxation began in space group P1 with 15 atoms in the primitive cell, and ended within 0.03 Å of the higher symmetry of space group C2."]}, "run_times": {"this_property": ["r²SCAN+rVV10 single point, 8 runs (15 atoms, 75 k-points): 7 to 10 s each on 16 vCPUs (AMD EPYC), summing to 68 s.", "r²SCAN+rVV10 single point, 2 runs (15 atoms, 25 k-points, cell with vacuum): 21 to 30 s each on 4 vCPUs (AMD EPYC).", "r²SCAN+rVV10 relaxation in a fixed cell, 4 runs (15 atoms, 25 k-points, cell with vacuum): from 9 s (3 steps) to 12 s (6 steps) on 16 vCPUs (AMD EPYC), summing to 42 s.", "r²SCAN+rVV10 single point with band energies (15 atoms, 25 k-points, bands at 55 k-points, cell with vacuum): 20 s on 16 vCPUs (AMD EPYC).", "r²SCAN+rVV10 single point with band energies (15 atoms, 25 k-points, bands at 10 k-points, cell with vacuum): 21 s on 4 vCPUs (AMD EPYC).", "HSE06 single point with band energies, 2 runs (15 atoms): 26 s (15 k-points, bands at 3 k-points, cell with vacuum) and 32 s (32 k-points, bands at 1 k-point) on 16 vCPUs (AMD EPYC).", "Together these used 55 vCPU-minutes."]}}